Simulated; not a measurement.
{"kind": "the pinning of a ferroelectric domain wall by a point defect", "material": "Hf₀.₅Zr₀.₅O₂ (ordered, in planes that alternate along c)", "phase": "the polar orthorhombic phase (Pca2₁), with its long axis a, its polar and spacer layers of oxygen stacked along b, and its polar axis c. Its non-polar parent is taken as the cubic fluorite", "condition": "on its own relaxed lattice", "wall": "180° wall on (100), with the tetragonal pattern reversed and the polar layers in register", "domains": "B is A under the operation (a,b,−c) about a cation's site of the cubic fluorite. The tetragonal pattern is the oxygen columns' alternating shift along a.", "route": "As the wall moves, the threefold oxygens pass through the cations' plane, into the next tetrahedron along c.", "defect": "Gd in place of Hf paired with a vacancy of O, with a charge of +1", "site": "at (0, 0, 0) and (0.25, −0.25, 0.25) of the non-polar parent's cell. The oxygen's site has 3 cation neighbours in A and 3 in B", "method": "Plane-wave PAW DFT at 0 K, with no applied field and no zero-point energy, in our DFT code, whose builds are named with the runs below. The main method is r²SCAN+rVV10, on whose forces the structures were relaxed. The periodic cell has 192 sites and two walls, and is 42 Å long. Its vectors are held at the clean cell's, midway through a step. The defect repeats every 7.1 Å along the wall, one to 51 Å², and every energy is for that area. A uniform background balances its charge, with no correction. Its images make a charged sheet, whose field can attract a wall that is more polarisable than a domain. One wall was put at 6 places, 2.6 Å apart. At each, the defect began on its own site, wherever the switching had carried that, and its diffusion wasn't searched. Deep in a domain the defect lies 12.3 Å or more from either wall. Each time DFT relaxed it, the learned potential PET-MAD then relaxed 11 shaken copies, and DFT tried the lowest other forms that it found, and those from the wall's other places, if any. PET-MAD also relaxed up to 28 starts each time with one nearby oxygen moved by about 1 Å. DFT tried up to three low forms from those, and any like forms from the other places, short of a hop, which lowered none of the structures. Switching carries one part of the defect along, and a wall that leaves it behind wasn't calculated. A wall's stated distance leaves out any slide or lean of under a fifth of a step. At its lowest place, the host's moves and any empty site count from a clean cell whose wall lies only about there, which can shift them by 0.1 Å or more. A climbing elastic band joins each place to the next. It began on the clean wall's path, and on another too where PET-MAD found a lower one from other orders of the moving rows. The values in r²SCAN, PBEsol, LDA and HSE06 are single points on the main method's structures, stretched to each one's own lattice, which tend to agree better than separate relaxations would. VASP 6.6.1 repeated the main method's points, with its own PAW potentials at 600 eV. Our DFT code's energies are on a shifted 2×2×1 k-mesh, at a cutoff of 540 eV (510 in HSE06). Its search for lower electronic states was on for each of those points, which were closed shells, without spin. Gd's 4f shell is held in the core, as in a 3+ ion.", "numerical_checks": "For 55 cases in AlN, GaN and ZnO, a cell of 1.5 or 2 times the area, with longer columns, changed 54 bindings by 0.012 eV on average (7% of their mean size, and 0.15 eV at most, though some under 0.04 eV rose by half or more), and one by 0.22 eV, or 46% (GaN's N vacancy with a charge of +3, which took another form in the wider cell). But the barrier through the defect, less the clean wall's, fell in 46 of the 47 that have one, on average by about 100% of its mean size, and in nine enough to change its sign. For three defects in PbTiO₃, at 2.25 times the area, those two changes were 27% and 87%. For six at HfO₂'s Pbca wall, at twice the area, they were 7% and 104%, and for a charged vacancy the second changed sign. At another of HfO₂'s (010) walls three bindings fell by 8 to 38%, most for a charged vacancy that had held the wall partway through a step. So barriers, and such bindings, hold only for the cell that is named. Other walls of fluorites, and the niobates, hadn't been compared so. In 16 cases VASP's bindings on the same structures differed by 4% on average. Three times as many shaken copies changed none of 15 defects in AlN, HfO₂ and PbTiO₃ by over 1 meV, but shakes can miss a lower form altogether. Only fluorites can have had such starts, and the method says if they did. ", "series": ["The 180° wall on (100), with the tetragonal pattern reversed and the polar layers in register, moving so that the threefold oxygens pass through the cations' plane, into the next tetrahedron along c, in Hf₀.₅Zr₀.₅O₂ (ordered, in planes that alternate along c), on its own relaxed lattice, with a defect at (0, 0, 0) and (0.25, −0.25, 0.25) of the non-polar parent's cell, in a supercell of 192 sites, changing the defect", "The 180° wall on (100), with the tetragonal pattern reversed and the polar layers in register, moving so that the threefold oxygens pass through the cations' plane, into the next tetrahedron along c, with Gd in place of a cation paired with a vacancy of O, with a charge of +1, at (0, 0, 0) and (0.25, −0.25, 0.25) of the non-polar parent's cell, in a supercell of 192 sites, changing the crystal"], "lab_check": "No measured wall energy, barrier or binding energy was found for HfO₂ or ZrO₂, so these values are unchecked. Of the first twelve 180° walls calculated in Hf₀.₅Zr₀.₅O₂, the main method's lowest is the one that is locally Pbca, which is the one that has been imaged (PMC8814215). That is a weak test, since earlier calculations agree. A preprint's line scans find more La at two of HfO₂'s walls than in the domains (arXiv:2603.15041), and our mark, set beforehand, was that La paired with a vacancy binds by over 0.05 eV at more than half of the walls. It does so at four of the six that were calculated, one of them by only 0.07 eV, and the other two give no binding, since the vacancy hops. That too is weak, as it tests only a sign, and our rule for telling a hop was settled after those runs.", "doubts": ["Some of these results are doubtful; see the notes after them."], "frame": "The wall lies in the xy plane, with the domain A above it and B below, and a step moves it upwards, so that B grows. From the non-polar parent, A's cations are shifted against its anions towards +x, and B's towards −x, and at a 90° wall both towards +z as well. A row is a line of atoms along x.", "meanings": "The binding energy is how far the lowest of the wall's places lies below the defect deep in the domain that it prefers. It's about zero or negative for a defect that repels the wall. It's counted from the named site, and another may be far lower even in a domain. The highest climb is the largest rise from any place to a later one as the wall passes, where steps beyond those calculated are taken to have the clean barrier.", "binding_energy_eV": {"r²SCAN+rVV10": 1.319, "r²SCAN": 1.373, "PBEsol": 1.238, "LDA": 1.216, "HSE06": 1.453, "r²SCAN+rVV10 in VASP": 1.319}, "energy_deep_in_B_less_that_deep_in_A_eV": {"r²SCAN+rVV10": -0.008, "r²SCAN": -0.007, "PBEsol": -0.008, "LDA": -0.008, "HSE06": -0.007, "r²SCAN+rVV10 in VASP": -0.009}, "clean_wall's_barrier_eV": {"r²SCAN+rVV10": 0.112, "r²SCAN": 0.105, "PBEsol": 0.116, "LDA": 0.138, "HSE06": 0.106, "r²SCAN+rVV10 in VASP": 0.118}, "highest_climb_to_pass_the_defect_upwards_and_downwards_eV": {"r²SCAN+rVV10": [1.469, 1.439], "r²SCAN": [1.512, 1.485], "PBEsol": [1.383, 1.362], "LDA": [1.381, 1.362], "HSE06": [1.6, 1.566], "r²SCAN+rVV10 in VASP": [1.476, 1.446]}, "agreement": "The methods agree on the sign of the defect's binding energy to the wall, and span 16% of the largest value. The methods agree on the sign of the highest climb to pass the defect, in the harder direction, less the clean wall's barrier, and span 17% of the largest value.", "as_the_wall_passes": {"states": ["defect deep in A", "wall 7.2 Å below the pair's middle", "top of band 1", "wall 4.5 Å below the pair's middle", "top of band 2", "wall 1.1 Å above the pair's middle", "top of band 3", "wall 5.9 Å above the pair's middle", "defect deep in B"], "energies_eV": {"r²SCAN+rVV10": [0.0, 0.004, 0.109, -0.002, 0.071, -1.327, 0.142, 0.14, -0.008], "r²SCAN": [0.0, 0.005, 0.096, -0.002, 0.065, -1.38, 0.132, 0.132, -0.007], "PBEsol": [0.0, 0.003, 0.105, -0.001, 0.087, -1.246, 0.136, 0.137, -0.008], "LDA": [0.0, 0.003, 0.131, 0.001, 0.109, -1.224, 0.157, 0.154, -0.008], "HSE06": [0.0, 0.006, 0.093, 0.001, 0.082, -1.46, 0.135, 0.14, -0.007], "r²SCAN+rVV10 in VASP": [0.0, 0.004, 0.114, -0.001, 0.076, -1.327, 0.149, 0.144, -0.009]}}, "in_r²SCAN+rVV10": {"clean_wall_energy_mJ_per_m2": 250, "single_domain": {"lattice_Å": {"a": 5.251, "b": 5.039, "c": 5.063}, "change_of_polarisation_as_the_wall_passes_by_Berry_phases_µC_per_cm2": 134.4}, "deep_in_A": {"Gd in place of Hf": {"distances_to_the_nearest_counter_ions_Å": [2.13, 2.14, 2.29, 2.31, 2.31, 2.36, 2.99, 3.38], "Bader_charge": 2.17}, "a vacancy of O": {"distances_of_the_nearest_counter_ions_from_the_empty_site_Å": [2.26, 2.31, 2.31, 3.26]}, "from_the_first_part_to_the_second_Å": [0.8, -0.99, 1.93], "furthest_move_of_a_host_atom": "O, by 0.30 Å"}, "deep_in_B": {"Gd in place of Hf": {"distances_to_the_nearest_counter_ions_Å": [2.13, 2.14, 2.29, 2.3, 2.31, 2.36, 2.99, 3.38], "Bader_charge": 2.17}, "a vacancy of O": {"distances_of_the_nearest_counter_ions_from_the_empty_site_Å": [2.25, 2.3, 2.31, 3.25]}, "from_the_first_part_to_the_second_Å": [-0.8, -0.99, 1.93], "furthest_move_of_a_host_atom": "O, by 0.31 Å"}, "at_the_lowest_of_the_wall's_places": {"Gd in place of Hf": {"distances_to_the_nearest_counter_ions_Å": [2.16, 2.18, 2.28, 2.29, 2.32, 2.43, 2.9, 3.08], "Bader_charge": 2.19}, "a vacancy of O": {"distances_of_the_nearest_counter_ions_from_the_empty_site_Å": [2.18, 2.21, 2.45, 3.11]}, "from_the_first_part_to_the_second_Å": [0.31, -0.87, 1.97], "furthest_move_of_a_host_atom": "O, by 0.75 Å"}}, "from_the_last_filled_level_to_the_first_empty_one_on_the_k-mesh_deep_in_A_deep_in_B_and_at_the_lowest_place_eV": {"about": "The charged sheet bends the bands across this cell, which can narrow these by 1 eV or more, and in a squat cell its images can widen them. So they're neither the crystal's gap nor a lone defect's level.", "r²SCAN+rVV10": [2.67, 2.72, 3.8], "HSE06": [3.71, 3.76, 4.84], "with_the_walls_and_no_defect": {"r²SCAN+rVV10": 4.36, "HSE06": 5.48}}, "structure_in_r²SCAN+rVV10": {"about": "The atoms within 3.9 Å of the first-named part of the defect at the lowest of the wall's places, in Å from it.", "atoms": ["Gd 0.000 0.000 0.000", "O -0.550 -2.007 -0.598", "O 1.347 1.021 -1.372", "O -1.302 1.250 1.393", "O -1.280 1.118 -1.531", "O 1.798 -1.093 0.975", "O 1.318 1.553 1.328", "O -2.745 -0.818 0.468", "O 1.832 -1.643 -1.847", "O -0.624 3.285 -0.545", "Zr -2.521 2.349 -0.200", "Hf 0.071 2.349 -2.541", "O -0.609 -0.987 -3.283", "Zr 2.604 2.302 -0.227", "Zr 2.538 0.012 2.473", "Zr -2.654 -0.042 2.409", "Hf -0.027 2.323 2.732", "Zr -2.459 -2.737 -0.227", "Hf 0.036 -2.744 -2.482", "Zr 2.542 -2.690 -0.200", "Zr -2.481 0.005 -2.870", "O -1.702 -1.732 2.972", "Zr 2.562 0.007 -2.858"]}, "notes_on_the_results": {"doubts": ["At 2 of its places the flat wall was no minimum, and all or part of it moved with no barrier.", "Band 3 has a well on its way. Between its images the highest climbs, upwards and downwards, are 1.47 and 0.42 eV in r²SCAN+rVV10, while the other values count only its top and its ends."]}, "run_times": ["r²SCAN+rVV10 relaxation of the unit cell in our DFT code, with starts or steps proposed by the learned potential PET-MAD, and its Berry phases (12 atoms): 55 s on 8 vCPUs (AMD EPYC).", "r²SCAN+rVV10 relaxations and elastic bands of a clean wall in our DFT code, with starts or steps proposed by the learned potential PET-MAD and a rough term for long-range fields (96 atoms): 1,049 s on 16 vCPUs (AMD EPYC).", "r²SCAN+rVV10 single points in our DFT code, with a search for lower electronic states, 3 runs (96 to 192 atoms): 514 to 2,626 s each on 16 vCPUs (AMD EPYC, Intel Xeon).", "r²SCAN+rVV10 relaxations and elastic bands of the clean wall in the defect's cell, in our DFT code, with starts or steps proposed by the learned potential PET-MAD (192 atoms): 2,527 s on 32 vCPUs (AMD EPYC).", "r²SCAN+rVV10 relaxations of the defect with the wall at one place, in our DFT code, with starts or steps proposed by the learned potential PET-MAD, 8 runs (191 atoms): 320 to 1,267 s each on 16 vCPUs (AMD EPYC, Intel Xeon).", "r²SCAN+rVV10 relaxations in our DFT code, where the defect's forms at the wall's places differed, from each other's (191 atoms): 3,354 s on 16 vCPUs (Intel Xeon).", "a search by the learned potential PET-MAD for forms of the defect with one anion moved far, and r²SCAN+rVV10 relaxations in our DFT code of any low ones, 8 runs (191 atoms): 191 to 806 s each on 16 vCPUs (Intel Xeon).", "r²SCAN+rVV10 elastic bands of one step of the wall, in our DFT code, with starts or steps proposed by the learned potential PET-MAD, 3 runs (191 atoms): 1,577 to 5,815 s each on 16 vCPUs (AMD EPYC, Intel Xeon).", "r²SCAN relaxation of the unit cell in our DFT code, with starts or steps proposed by the learned potential PET-MAD, and its Berry phases (12 atoms): 61 s on 8 vCPUs (AMD EPYC).", "r²SCAN single points in our DFT code, with a search for lower electronic states, 2 runs (191 to 192 atoms): 1,567 to 1,711 s each on 16 vCPUs (AMD EPYC, Intel Xeon).", "PBEsol relaxation of the unit cell in our DFT code, with starts or steps proposed by the learned potential PET-MAD, and its Berry phases (12 atoms): 62 s on 8 vCPUs (AMD EPYC).", "PBEsol single points in our DFT code, with a search for lower electronic states, 2 runs (191 to 192 atoms): 370 to 1,151 s each on 16 vCPUs (Intel Xeon).", "LDA relaxation of the unit cell in our DFT code, with starts or steps proposed by the learned potential PET-MAD, and its Berry phases (12 atoms): 55 s on 8 vCPUs (AMD EPYC).", "LDA single points in our DFT code, with a search for lower electronic states, 2 runs (191 to 192 atoms): 613 to 1,241 s each on 16 vCPUs (Intel Xeon).", "HSE06 relaxation of the unit cell in our DFT code, with starts or steps proposed by the learned potential PET-MAD (12 atoms): 60 s on 8 vCPUs (AMD EPYC).", "HSE06 single points in our DFT code, with a search for lower electronic states (192 atoms): 3,895 s on 32 vCPUs (AMD EPYC).", "HSE06 single points in our DFT code, with a search for lower electronic states (191 atoms): 222 s on one H100."]}